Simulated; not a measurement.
{"series": "Ions by the loss of F from InFX2, in the gas", "what_changes": "the ligand X", "about": "These values are gathered from the members' own records, and the series may have further members that aren't given here. A pair of members is compared in the methods that have both. The methods disagree on it if two put it in opposite orders, each by more than any stated margin, and it's otherwise too close to tell if one is within that margin. Signs are counted likewise. A percentage is null where the mean size is within the margin. Agreement between methods doesn't show that they're right.", "quantities": [{"quantity": "the threshold at 0 K of dissociative attachment, with the electron on what is lost, in eV", "methods_and_checks": ["A threshold is the least energy that an electron has to bring for the parts at rest, with no barrier or resonance calculated, and a negative one means that the step gives out energy. Single points in PySCF, in a triple-zeta basis with diffuse functions (quadruple zeta for CCSD(T)), on ωB97X-D3(BJ) structures, with a shared spin–orbit shift and, unless the value is vertical, zero-point energy. A member may never have been made. Each ion has the lowest form that any start reached. Other isomers weren't searched for, and may lie lower. Thresholds of attachment aren't checked against measurements."], "members": [{"member": "e⁻ + InH2F → InH2 + F⁻ (X = H)", "ωB97M-V": 1.76, "PBE0-D3(BJ)": 1.71, "r²SCAN-D4": 1.76, "B2GP-PLYP-D3(BJ)": 1.72, "CCSD(T)": 1.79}, {"member": "e⁻ + InMe2F → InMe2 + F⁻ (X = Me)", "ωB97M-V": 1.89, "PBE0-D3(BJ)": 1.84, "r²SCAN-D4": 1.88, "B2GP-PLYP-D3(BJ)": 1.83, "CCSD(T)": 1.91}, {"member": "e⁻ + InFCl2 → InCl2 + F⁻ (X = Cl)", "ωB97M-V": 1.15, "PBE0-D3(BJ)": 1.08, "r²SCAN-D4": 1.12, "B2GP-PLYP-D3(BJ)": 1.05, "CCSD(T)": 1.2}, {"member": "e⁻ + InFBr2 → InBr2 + F⁻ (X = Br)", "ωB97M-V": 1.14, "PBE0-D3(BJ)": 1.06, "r²SCAN-D4": 1.11, "B2GP-PLYP-D3(BJ)": 1.03, "CCSD(T)": 1.18}, {"member": "e⁻ + InFI2 → InI2 + F⁻ (X = I)", "ωB97M-V": 1.13, "PBE0-D3(BJ)": 1.05, "r²SCAN-D4": 1.11, "B2GP-PLYP-D3(BJ)": 1.01, "CCSD(T)": 1.16}, {"member": "e⁻ + InF(NH2)2 → In(NH2)2 + F⁻ (X = NH2, amido)", "ωB97M-V": 1.58, "PBE0-D3(BJ)": 1.51, "r²SCAN-D4": 1.5, "B2GP-PLYP-D3(BJ)": 1.5, "CCSD(T)": 1.61}, {"member": "e⁻ + InF(OH)2 → In(OH)2 + F⁻ (X = OH, hydroxo)", "ωB97M-V": 1.26, "PBE0-D3(BJ)": 1.19, "r²SCAN-D4": 1.2, "B2GP-PLYP-D3(BJ)": 1.18, "CCSD(T)": 1.32}], "agreement": {"margin": 0.05, "all methods": {"on_each_member's_sign": {"agree": 7, "disagree": 0}, "on_each_pair's_order": {"agree": 18, "disagree": 0, "too_close_to_tell": 3}}, "PBE0-D3(BJ) against ωB97M-V": {"on_each_member's_sign": {"agree": 7, "disagree": 0}, "on_each_pair's_order": {"agree": 18, "disagree": 0, "too_close_to_tell": 3}, "mean_difference": -0.0671, "mean_absolute_difference_as_percent_of_the_mean_size": 4.7, "mean_absolute_difference_in_changes_between_members_as_percent_of_their_mean_size": 3.8}, "r²SCAN-D4 against ωB97M-V": {"on_each_member's_sign": {"agree": 7, "disagree": 0}, "on_each_pair's_order": {"agree": 18, "disagree": 0, "too_close_to_tell": 3}, "mean_difference": -0.0329, "mean_absolute_difference_as_percent_of_the_mean_size": 2.3, "mean_absolute_difference_in_changes_between_members_as_percent_of_their_mean_size": 8.9}, "B2GP-PLYP-D3(BJ) against ωB97M-V": {"on_each_member's_sign": {"agree": 7, "disagree": 0}, "on_each_pair's_order": {"agree": 18, "disagree": 0, "too_close_to_tell": 3}, "mean_difference": -0.0843, "mean_absolute_difference_as_percent_of_the_mean_size": 6.0, "mean_absolute_difference_in_changes_between_members_as_percent_of_their_mean_size": 9.1}, "CCSD(T) against ωB97M-V": {"on_each_member's_sign": {"agree": 7, "disagree": 0}, "on_each_pair's_order": {"agree": 18, "disagree": 0, "too_close_to_tell": 3}, "mean_difference": 0.0371, "mean_absolute_difference_as_percent_of_the_mean_size": 2.6, "mean_absolute_difference_in_changes_between_members_as_percent_of_their_mean_size": 4.3}}}, {"quantity": "the threshold at 0 K of dissociative ionisation, in eV", "methods_and_checks": ["A threshold is the least energy that an electron has to bring for the parts at rest, with no barrier or resonance calculated, and a negative one means that the step gives out energy. Single points in PySCF, in a triple-zeta basis with diffuse functions (quadruple zeta for CCSD(T)), on ωB97X-D3(BJ) structures, with a shared spin–orbit shift and, unless the value is vertical, zero-point energy. A member may never have been made. Each ion has the lowest form that any start reached. Other isomers weren't searched for, and may lie lower. The check that follows covers only the members that are marked as within it. On 16 measured thresholds of dissociative ionisation (of halomethanes, three hydrides and three carbonyls), ωB97M-V is off by a mean of 0.25 eV (2.1%), which passes the limit of 3% that was set beforehand, as do its trends."], "members": [{"member": "e⁻ + InH2F → InH2⁺ + F + 2 e⁻ (X = H)", "ωB97M-V": 11.75, "PBE0-D3(BJ)": 11.64, "r²SCAN-D4": 11.85, "B2GP-PLYP-D3(BJ)": 11.72, "CCSD(T)": 11.81}, {"member": "e⁻ + InMe2F → InMe2⁺ + F + 2 e⁻ (X = Me)", "ωB97M-V": 11.04, "PBE0-D3(BJ)": 10.87, "r²SCAN-D4": 11.07, "B2GP-PLYP-D3(BJ)": 10.97, "CCSD(T)": 11.11}, {"member": "e⁻ + InFCl2 → InCl2⁺ + F + 2 e⁻ (X = Cl)", "ωB97M-V": 12.58, "PBE0-D3(BJ)": 12.44, "r²SCAN-D4": 12.65, "B2GP-PLYP-D3(BJ)": 12.54, "CCSD(T)": 12.66}, {"member": "e⁻ + InFBr2 → InBr2⁺ + F + 2 e⁻ (X = Br)", "ωB97M-V": 12.27, "PBE0-D3(BJ)": 12.11, "r²SCAN-D4": 12.33, "B2GP-PLYP-D3(BJ)": 12.19, "CCSD(T)": 12.33}, {"member": "e⁻ + InFI2 → InI2⁺ + F + 2 e⁻ (X = I)", "ωB97M-V": 11.86, "PBE0-D3(BJ)": 11.68, "r²SCAN-D4": 11.89, "B2GP-PLYP-D3(BJ)": 11.7, "CCSD(T)": 11.87}, {"member": "e⁻ + InF(NH2)2 → In(NH2)2⁺ + F + 2 e⁻ (X = NH2, amido)", "ωB97M-V": 11.55, "PBE0-D3(BJ)": 11.38, "r²SCAN-D4": 11.56, "B2GP-PLYP-D3(BJ)": 11.51, "CCSD(T)": 11.64}, {"member": "e⁻ + InF(OH)2 → In(OH)2⁺ + F + 2 e⁻ (X = OH, hydroxo)", "ωB97M-V": 12.29, "PBE0-D3(BJ)": 12.13, "r²SCAN-D4": 12.29, "B2GP-PLYP-D3(BJ)": 12.25, "CCSD(T)": 12.36}], "agreement": {"margin": 0.05, "all methods": {"on_each_member's_sign": {"agree": 7, "disagree": 0}, "on_each_pair's_order": {"agree": 19, "disagree": 0, "too_close_to_tell": 2}}, "PBE0-D3(BJ) against ωB97M-V": {"on_each_member's_sign": {"agree": 7, "disagree": 0}, "on_each_pair's_order": {"agree": 19, "disagree": 0, "too_close_to_tell": 2}, "mean_difference": -0.156, "mean_absolute_difference_as_percent_of_the_mean_size": 1.3, "mean_absolute_difference_in_changes_between_members_as_percent_of_their_mean_size": 4.2}, "r²SCAN-D4 against ωB97M-V": {"on_each_member's_sign": {"agree": 7, "disagree": 0}, "on_each_pair's_order": {"agree": 19, "disagree": 0, "too_close_to_tell": 2}, "mean_difference": 0.0429, "mean_absolute_difference_as_percent_of_the_mean_size": 0.4, "mean_absolute_difference_in_changes_between_members_as_percent_of_their_mean_size": 6.8}, "B2GP-PLYP-D3(BJ) against ωB97M-V": {"on_each_member's_sign": {"agree": 7, "disagree": 0}, "on_each_pair's_order": {"agree": 19, "disagree": 0, "too_close_to_tell": 2}, "mean_difference": -0.0657, "mean_absolute_difference_as_percent_of_the_mean_size": 0.6, "mean_absolute_difference_in_changes_between_members_as_percent_of_their_mean_size": 7.6}, "CCSD(T) against ωB97M-V": {"on_each_member's_sign": {"agree": 7, "disagree": 0}, "on_each_pair's_order": {"agree": 20, "disagree": 0, "too_close_to_tell": 1}, "mean_difference": 0.0629, "mean_absolute_difference_as_percent_of_the_mean_size": 0.5, "mean_absolute_difference_in_changes_between_members_as_percent_of_their_mean_size": 4.4}}}, {"quantity": "the threshold at 0 K of dissociative attachment, with the electron on what remains, in eV", "methods_and_checks": ["A threshold is the least energy that an electron has to bring for the parts at rest, with no barrier or resonance calculated, and a negative one means that the step gives out energy. Single points in PySCF, in a triple-zeta basis with diffuse functions (quadruple zeta for CCSD(T)), on ωB97X-D3(BJ) structures, with a shared spin–orbit shift and, unless the value is vertical, zero-point energy. A member may never have been made. Each ion has the lowest form that any start reached. Other isomers weren't searched for, and may lie lower. Thresholds of attachment aren't checked against measurements."], "members": [{"member": "e⁻ + InH2F → InH2⁻ + F (X = H)", "ωB97M-V": 3.74, "PBE0-D3(BJ)": 3.62, "r²SCAN-D4": 3.74, "B2GP-PLYP-D3(BJ)": 3.75, "CCSD(T)": 3.72}, {"member": "e⁻ + InMe2F → InMe2⁻ + F (X = Me)", "ωB97M-V": 4.0, "PBE0-D3(BJ)": 3.9, "r²SCAN-D4": 4.0, "B2GP-PLYP-D3(BJ)": 3.95, "CCSD(T)": 3.94}, {"member": "e⁻ + InFCl2 → InCl2⁻ + F (X = Cl)", "ωB97M-V": 1.18, "PBE0-D3(BJ)": 1.09, "r²SCAN-D4": 1.21, "B2GP-PLYP-D3(BJ)": 1.06, "CCSD(T)": 1.18}, {"member": "e⁻ + InFBr2 → InBr2⁻ + F (X = Br)", "ωB97M-V": 1.17, "PBE0-D3(BJ)": 1.07, "r²SCAN-D4": 1.21, "B2GP-PLYP-D3(BJ)": 1.06, "CCSD(T)": 1.15}, {"member": "e⁻ + InFI2 → InI2⁻ + F (X = I)", "ωB97M-V": 1.18, "PBE0-D3(BJ)": 1.08, "r²SCAN-D4": 1.23, "B2GP-PLYP-D3(BJ)": 1.1, "CCSD(T)": 1.19}, {"member": "e⁻ + InF(NH2)2 → In(NH2)2⁻ + F (X = NH2, amido)", "ωB97M-V": 3.11, "PBE0-D3(BJ)": 3.03, "r²SCAN-D4": 3.08, "B2GP-PLYP-D3(BJ)": 3.03, "CCSD(T)": 3.07}, {"member": "e⁻ + InF(OH)2 → In(OH)2⁻ + F (X = OH, hydroxo)", "ωB97M-V": 2.2, "PBE0-D3(BJ)": 2.14, "r²SCAN-D4": 2.22, "B2GP-PLYP-D3(BJ)": 2.12, "CCSD(T)": 2.19}], "agreement": {"margin": 0.05, "all methods": {"on_each_member's_sign": {"agree": 7, "disagree": 0}, "on_each_pair's_order": {"agree": 18, "disagree": 0, "too_close_to_tell": 3}}, "PBE0-D3(BJ) against ωB97M-V": {"on_each_member's_sign": {"agree": 7, "disagree": 0}, "on_each_pair's_order": {"agree": 18, "disagree": 0, "too_close_to_tell": 3}, "mean_difference": -0.0929, "mean_absolute_difference_as_percent_of_the_mean_size": 3.9, "mean_absolute_difference_in_changes_between_members_as_percent_of_their_mean_size": 1.5}, "r²SCAN-D4 against ωB97M-V": {"on_each_member's_sign": {"agree": 7, "disagree": 0}, "on_each_pair's_order": {"agree": 18, "disagree": 0, "too_close_to_tell": 3}, "mean_difference": 0.0157, "mean_absolute_difference_as_percent_of_the_mean_size": 1.0, "mean_absolute_difference_in_changes_between_members_as_percent_of_their_mean_size": 2.3}, "B2GP-PLYP-D3(BJ) against ωB97M-V": {"on_each_member's_sign": {"agree": 7, "disagree": 0}, "on_each_pair's_order": {"agree": 18, "disagree": 0, "too_close_to_tell": 3}, "mean_difference": -0.0729, "mean_absolute_difference_as_percent_of_the_mean_size": 3.2, "mean_absolute_difference_in_changes_between_members_as_percent_of_their_mean_size": 3.3}, "CCSD(T) against ωB97M-V": {"on_each_member's_sign": {"agree": 7, "disagree": 0}, "on_each_pair's_order": {"agree": 18, "disagree": 0, "too_close_to_tell": 3}, "mean_difference": -0.02, "mean_absolute_difference_as_percent_of_the_mean_size": 1.0, "mean_absolute_difference_in_changes_between_members_as_percent_of_their_mean_size": 1.9}}}]}